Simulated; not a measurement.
{"formula": "SrRhPd2Ga4", "space_group": "R-3m", "property": "relaxed structure and formation energy", "method": {"name": "r²SCAN", "program": "dft", "known_error": "On alloys and other crystals with few anions or none in our tests, it missed measured formation enthalpies by 0.05 eV per atom and volumes by 1.5% on average. Its competing phases and elements may have used any of our builds. Put on one zero, their energies agreed within 0.13 meV per atom in nine of ten, but about one magnetic run in fifty ended in another state."}, "notes": ["A learned potential took the relaxation's first steps, and DFT finished it. No distortion of lower symmetry was looked for, except any that an order of spins or orbitals brings, so the crystal may be unstable against one.", "The hull is built from a list of measured and predicted phases of these elements, in the same method. Most of those were relaxed by a learned potential and then loosely by DFT, which in a few left the potential's cell as it was.", "In our tests the cohesive energies of 22 transition metals missed by 0.4 eV per atom on average, and a compound carries its elements' errors in proportion.", "The states at the Fermi level are averaged over about 0.1 eV.", "A label such as Ga1 counts that element's sites, in the structure's order.", "Our list of phases has no other structure of this formula, so none was compared."], "values": {"formation_energy_eV_per_atom": -0.643, "energy_above_hull_meV_per_atom": 71, "cohesive_energy_eV_per_atom": 3.99, "band_gap_eV": 0.0, "states_at_fermi_level_per_eV_per_atom": 0.41, "unenhanced_sommerfeld_coefficient_mJ_per_K2_per_mol_of_atoms": 0.98, "density_g_per_cm3": 7.7, "volume_Å3_per_atom": 18.39, "magnetic_order": "none", "dimensions_of_bonding": 3, "is_polar": false, "nearest_neighbours_Å": {"Pd–Ga": 2.59, "Rh–Ga": 2.61, "Sr–Ga": 3.23}, "neighbours": {"Sr": "6 Ga at 3.23 Å [octahedron, angles 82 to 98°]", "Rh": "8 Ga at 2.61 Å and 6 Pd at 3.02 Å", "Pd": "7 Ga (3 at 2.59, 3 at 2.60 and 1 at 2.67 Å) and 3 Rh at 3.02 Å", "Ga1": "4 Pd (3 at 2.60 and 1 at 2.67 Å), 3 Rh at 2.61 Å and 6 Ga (3 at 2.99 and 3 at 3.04 Å)", "Ga2": "3 Pd at 2.59 Å, 1 Rh at 2.61 Å, 3 Ga at 2.99 Å and 3 Sr at 3.23 Å"}, "shortest_distances_of_other_pairs_Å": {"Sr–Pd": 3.83}, "lowest_mixture_of_other_formulas": [{"formula": "SrPd3Ga2", "space_group": "P6/mmm", "share_of_atoms": 0.375, "formation_energy_eV_per_atom": -0.812, "structure_is_from": "OQMD"}, {"formula": "SrPdGa3", "space_group": "Cmcm", "share_of_atoms": 0.312, "formation_energy_eV_per_atom": -0.659, "structure_is_from": "the Materials Project"}, {"formula": "Rh3Ga5", "space_group": "P-1", "share_of_atoms": 0.25, "formation_energy_eV_per_atom": -0.633, "structure_is_from": "the Materials Project"}, {"formula": "RhGa", "space_group": "Pm-3m", "share_of_atoms": 0.062, "formation_energy_eV_per_atom": -0.727, "structure_is_from": "the Materials Project"}], "energy_above_that_mixture_meV_per_atom": 71}, "structure": {"cell": {"a": 4.244, "c": 28.303}, "sites": [["Sr", "3a", 0, 0, 0], ["Rh", "3b", 0, 0, 0.5], ["Pd", "6c", 0, 0, 0.2292], ["Ga", "6c", 0, 0, 0.1349], ["Ga", "6c", 0, 0, 0.4076]], "relaxed_in": "r²SCAN", "before_relaxation": {"source": "a calculated one from the Alexandria database", "space_group": "R-3m", "cell": {"a": 4.29, "c": 28.321}, "sites": [["Sr", "3a", 0, 0, 0], ["Rh", "3b", 0, 0, 0.5], ["Pd", "6c", 0, 0, 0.2304], ["Ga", "6c", 0, 0, 0.1343], ["Ga", "6c", 0, 0, 0.4061]]}}, "notes_on_the_results": {"notes": ["The formation energy is relative to fcc Sr (ferromagnetic in r²SCAN, unlike the real metal; the moments lower that metal by about 8 meV per Sr atom), fcc Rh, fcc Pd (ferromagnetic in r²SCAN, unlike the real metal; the moments lower that metal by about 10 meV per Pd atom) and α-Ga.", "No lower state came from starting with parallel or opposed spins."]}, "run_times": {"relaxation_and_ground_state": ["The learned potential PET-MAD, first guess at the structure, which DFT may not use (8 atoms): 15 s on 4 vCPUs (AMD EPYC).", "r²SCAN single point, 7 runs (8 atoms): from 8 s (338 k-points, light settings) to 14 s (338 k-points, spin-polarised, light settings) on 4 vCPUs (AMD EPYC), summing to 81 s.", "r²SCAN single point, 3 runs (16 atoms, spin-polarised, light settings): from 14 s (169 k-points) to 23 s (196 k-points) on 16 vCPUs (AMD EPYC), summing to 59 s.", "r²SCAN relaxation (8 atoms, 338 k-points, 5 steps): 10 s on 16 vCPUs (AMD EPYC).", "r²SCAN single point with band energies (8 atoms, 392 k-points, bands at 180 k-points): 11 s on 16 vCPUs (AMD EPYC).", "Together these used 28 vCPU-minutes."]}}